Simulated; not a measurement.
{"formula": "Mn3Co", "space_group": "P4/mmm", "property": "electric field gradients and quadrupole couplings", "method": {"name": "r²SCAN", "program": "dft", "known_error": "In our tests on 74 crystals, none a known magnet or with a U, 83 quadrupole couplings lay typically 10% from the measured ones, but small ones can be far off, and in four salts with nearly degenerate d orbitals Fe's Mössbauer splittings were mostly 1.6 to 3 times too large."}, "notes": ["The gradients are for atoms at rest. Vzz is the tensor's principal value of largest size. A coupling is the size of eQVzz/h, for the isotope's tabulated quadrupole moment Q (Stone, IAEA, INDC(NDS)-0833, 2021). A site's number counts its element's sites in the structure's order.", "The gradients are those of the magnetic state, whose order, uneven filling of the orbitals or slight distortion can give a site a gradient or an asymmetry that the structure's symmetry forbids. Where it makes a site's atoms differ, the largest is given. An NQR line leaves out the hyperfine field of that order, which would split it.", "The remaining notes are on the crystal's structure and ground state.", "r²SCAN puts the magnetic metals Cr, Fe and Co too low in energy beside many of their compounds, so one that has been made can seem unstable, most of all where that element is among its competing phases.", "r²SCAN can give a metal moments that are too large, or that the real one lacks, and can choose the wrong order.", "r²SCAN's large moments on Mn made several metals' volumes over 5% too large in our tests."], "caution": "Some of these results are doubtful; see the notes after them.", "values": {"sites": {"Mn1": {"Vzz_1e21_V_per_m2": -0.98, "asymmetry": 0.0, "isotope": "55Mn", "quadrupole_coupling_size_MHz": 7.84, "highest_NQR_line_MHz": 2.35}, "Mn2": {"Vzz_1e21_V_per_m2": 0.15, "asymmetry": 0.0, "isotope": "55Mn", "quadrupole_coupling_size_MHz": 1.23, "highest_NQR_line_MHz": 0.369}, "Co": {"Vzz_1e21_V_per_m2": 1.76, "asymmetry": 0.0, "Vzz_axis": "along c", "isotope": "59Co", "quadrupole_coupling_size_MHz": 17.9, "highest_NQR_line_MHz": 3.84}}}, "structure": {"cell": {"a": 3.004, "c": 5.797}, "sites": [["Mn", "1a", 0, 0, 0], ["Mn", "2h", 0.5, 0.5, 0.2652], ["Co", "1b", 0, 0, 0.5]], "relaxed_in": "r²SCAN", "starting_structure": "a guess, made by putting other elements into another crystal's structure, and relaxing or resizing it with learned potentials"}, "ground_state": {"method": "r²SCAN", "program": "dft", "energy_above_hull_meV_per_atom": 5, "magnetic_order": "ferrimagnetic"}, "notes_on_the_results": {"notes": ["By Löwdin's projections, Co's d orbitals hold 7.86 electrons, and dxy + dx²−y² − (dxz + dyz)/2 − dz² is −0.01, with z along the axis of Vzz. These counts move charge from anions to cations, so they compare only between sites with like neighbours, and to about 0.03 electron. A positive imbalance makes Vzz more positive, but uneven p orbitals, which aren't counted, often outweigh it.", "At Mn1 and Mn2, a coarser mesh of k-points may change the gradient by up to a quarter, or by 0.04 × 10²¹ V/m² where it is small.", "The remaining notes are on the crystal's structure and ground state.", "The crystal's relaxation moved far from the starting structure.", "The crystal's relaxation began in space group Pmmm with 4 atoms in the primitive cell, and ended within 0.03 Å of the higher symmetry of space group P4/mmm."]}, "run_times": {"this_property": ["r²SCAN single point with electric field gradients, 2 runs (4 atoms, spin-polarised): 35 s (7,220 k-points) and 78 s (18,772 k-points) on 16 vCPUs (AMD EPYC).", "r²SCAN single point (4 atoms, 3,872 k-points, spin-polarised): 91 s on 4 vCPUs (AMD EPYC).", "Together these used 36 vCPU-minutes."]}}